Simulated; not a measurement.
{"formula": "La3SbS5Cl2", "space_group": "Cc", "property": "Bader charges", "method": {"name": "r²SCAN+rVV10, with Bader's analysis of the density", "program": "our DFT code", "known_error": "In our tests on over 100 crystals, our DFT code's and VASP's mean charges of an element differed by 0.01 e in the median, and by about 0.3 e at most, in perchlorates, where our DFT code's match a calculation with all the electrons."}, "notes": ["Sites are numbered by element in the order of the structure's list, and are given only where an element's atoms differ by 0.05 e or more.", "A Bader charge is not an oxidation state: in a salt it's usually smaller, and in an alloy it also counts how the atoms share the space.", "Our own script averages the atoms' charges, and gives any maximum of the density on a bond between two like atoms of a non-metal or metalloid to those atoms.", "The values leave out spin–orbit coupling.", "The remaining notes are on the crystal's structure and ground state.", "The gap in r²SCAN+rVV10 is typically 20 to 30% too narrow, by our tests."], "values": {"mean_charges_e": {"La": 1.98, "Sb": 1.17, "S": -1.12, "Cl": -0.76}, "charges_of_unlike_sites_e": {"La1": 1.92, "La2": 2.01, "La3": 2.02, "S1": -1.05, "S2": -1.23, "S3": -1.21, "S4": -1.05, "S5": -1.06}, "mean_basin_volumes_Å3": {"La": 20.6, "Sb": 21.1, "S": 27.4, "Cl": 29.2}}, "structure": {"cell": {"a": 22.211, "b": 7.111, "c": 7.134, "beta": 98.98}, "sites": [["La", "4a", 0, 0.2019, 0], ["La", "4a", 0.1536, 0.2105, 0.6552], ["La", "4a", 0.2977, 0.2147, 0.1434], ["Sb", "4a", 0.4528, 0.1927, 0.9296], ["S", "4a", 0.0333, 0.4285, 0.6766], ["S", "4a", 0.073, 0.0561, 0.3334], ["S", "4a", 0.228, 0.0507, 0.4016], ["S", "4a", 0.3829, 0.0609, 0.4787], ["S", "4a", 0.4168, 0.4247, 0.1403], ["Cl", "4a", 0.1627, 0.3865, 0.0283], ["Cl", "4a", 0.2845, 0.3915, 0.7709]], "relaxed_in": "r²SCAN+rVV10", "starting_structure": "a calculated one from the Open Quantum Materials Database"}, "ground_state": {"method": "r²SCAN+rVV10", "program": "our DFT code", "energy_above_hull_meV_per_atom": 0, "magnetic_order": "none"}, "run_times": {"this_property": ["Our DFT code, r²SCAN+rVV10 single point with Bader charges (22 atoms, 100 k-points): 52 s on 16 vCPUs (Intel Xeon)."]}}